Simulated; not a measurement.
{"formula": "Ba8As5F", "space_group": "I-4", "property": "band gap under pressure", "method": {"name": "r²SCAN+rVV10, from cells of slightly less and more volume with the shape and atoms relaxed, at 0 K", "program": "dft", "known_error": "In our tests of r²SCAN on nine mostly stiff crystals without moments, the gap's dE/d ln V was on average 1.0 eV from the measured one and its dE/dP 7 meV per GPa, though a soft crystal's error per GPa can be many times that."}, "notes": ["The remaining notes are on the crystal's structure and ground state.", "The gap in r²SCAN+rVV10 is typically 20 to 30% too narrow, by our tests."], "caution": "Some of these results are doubtful; see the notes after them.", "values": {"gap_slope_with_pressure_meV_per_GPa": -22.1, "gap_slope_with_log_volume_eV": 0.69, "least_direct_gap_slope_with_log_volume_eV": 0.61, "hydrostatic_bulk_modulus_GPa": 31.1}, "structure": {"cell": {"a": 9.773, "c": 9.941}, "sites": [["Ba", "8g", 0.0672, 0.1889, 0.3039], ["Ba", "8g", 0.0714, 0.3142, 0.9306], ["As", "2a", 0, 0, 0], ["As", "8g", 0.1263, 0.2475, 0.621], ["F", "2c", 0, 0.5, 0.25]], "relaxed_in": "r²SCAN+rVV10", "starting_structure": "a calculated one from the Alexandria database"}, "ground_state": {"method": "r²SCAN+rVV10", "program": "dft", "energy_above_hull_meV_per_atom": 36, "band_gap_eV": 1.15, "magnetic_order": "none"}, "notes_on_the_results": {"notes": ["With 2% less and more volume (steps of 0.02 in ln V), and the shape and atoms relaxed, the pressure changes by +0.65 and −0.59 GPa, which is a bulk modulus of 31.1 GPa. Each 1% of volume changes a by 0.31% and c by 0.38%.", "The r²SCAN+rVV10 gap changes by −16 meV when squeezed and by +12 meV when stretched, so dE/d ln V is 0.69 eV and dE/dP is −22.1 meV per GPa.", "The least direct gap changes by −14 meV when squeezed and by +10 meV when stretched, so its dE/d ln V is 0.61 eV and its dE/dP is −19.7 meV per GPa.", "A small strain leads to a lower energy, so the structure may be unstable, and these results are for it with its symmetry kept.", "A slope of under 1 eV in the volume is within the method's error, so even its sign is unsure."]}, "run_times": {"this_property": ["r²SCAN+rVV10 relaxation in a fixed cell, 5 runs (14 atoms, 96 k-points): from 13 s (1 step) to 24 s (4 steps) on 16 vCPUs (AMD EPYC), summing to 98 s.", "r²SCAN+rVV10 single point with band energies, 3 runs (14 atoms, 3×3×3 k-mesh, bands at 33 k-points): 13 to 15 s each on 16 vCPUs (AMD EPYC), summing to 42 s.", "Together these used 37 vCPU-minutes."]}}